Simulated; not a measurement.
{"material": "Re(0001) on Si₃N₄(0001) (β-silicon nitride structure)", "family": "metal films on covalent crystals", "design": {"metal": "Re(0001)", "substrate": "Si3N4(0001)"}, "interface": "Re(0001) on Si₃N₄(0001) (β-silicon nitride structure)", "metal_structure": "hcp", "model": "A clean film on a clean face, at 0 K. It is strained to a common cell with at least six of its atoms to a layer, and never to a smaller one or a multiple of that, even where the two lattices match, so it usually meets the face at many different sites. The work of adhesion is the work to part them, or twice the metal's surface energy if that is less. The contact angle follows from it by the Young–Dupré equation.", "method": "r²SCAN+rVV10 with PAW at 450 eV, in the DFT code. The learned potential PET-MAD searched for the face's reconstruction and the film's placing, and DFT relaxed the lowest that it found, with the ceramic's lower half held and the film's outer layers rigid. There is no dipole correction. Each material's crystal and surface energy, and an insulator's band edges, were calculated once beforehand, and aren't among this design's timed runs.", "check_against_measurements": {"summary": "This method failed its check. The work of adhesion was compared with published wetting, mostly read at second hand. Nearly all is of liquid drops, whose works were divided by 0.78, the median ratio of the liquids' measured tensions to the calculated surface energies. On 27 pairs, changes were 0.65 J/m² off, where 0.45 was allowed and predicting none gives 0.61, and the values were 0.7 J/m² too high on average, perhaps because the measured faces were oxidised. Changes of metal on one crystal were 0.44 off, against 0.70, and changes of crystal 0.92, against 0.36. The angle was not scored, and the height and the barrier are unchecked. Only six of the listed crystals were compared, and no film of Sb, Bi or a compound.", "properties": {}}, "known_limit": "The work to part is the strained film's, while the metal's surface energy is the unstrained one. The contact angle, the cap on the work of adhesion and any interface energy therefore mix the two, and may be biased where the strain changes the film's area by over 5%, as it does in this cell. The size of that bias wasn't calculated.", "work_of_adhesion_J_per_m2": 3.3, "work_to_part_J_per_m2": 3.3, "work_to_part_before_sides_relax_J_per_m2": 4.8, "work_to_part_by_PET_MAD_J_per_m2": 3.01, "given_back_as_sides_relax_J_per_m2": {"film": 0.39, "ceramic": 1.11}, "contact_angle_degrees": 88, "metal_surface_energy_J_per_m2": 3.21, "ceramic_surface_energy_mean_of_both_faces_J_per_m2": 3.14, "first_layer_above_highest_ceramic_atom_angstrom": 1.88, "first_layer_to_nearest_ceramic_atom": {"Re–Si": {"least_angstrom": 2.5, "mean_angstrom": 2.72, "film_atoms": 7, "film_atoms_near_the_least": 6, "near_means_within_angstrom": 0.35}, "Re–N": {"least_angstrom": 2.25, "mean_angstrom": 2.43, "film_atoms": 7, "film_atoms_near_the_least": 6, "near_means_within_angstrom": 0.35}}, "in_the_top_angstrom_of_a_cell_of_the_bare_face": "4 N and 3 Si", "area_angstrom2": 50.0, "film_principal_strains": [0.0429, 0.0429], "angle_as_laid_between_film_shortest_in_plane_bond_and_face_shortest_repeat_degrees": 19.1, "k_mesh": [4, 4, 1], "electron_barrier_with_HSE06_edges_eV": 3.94, "ceramic_HSE06_gap_on_its_mesh_eV": 5.77, "barrier_range_over_the_middle_atoms_eV": 0.68, "barrier_definition": "The bulk's HSE06 conduction edge, lined up on the electrostatic potential at the slab's middle atoms, less the slab's r²SCAN+rVV10 Fermi level. The range is the span of those atoms' line-ups. That span is between single sites of a thin, relaxed slab, and isn't the mean's error. In 173 test designs the innermost atoms alone moved the mean by at most about 0.25 eV.", "bulk_HSE06_and_r2SCAN_edges_seconds_on_16_CPUs": 40, "structure_relaxed_by_PET_MAD": {"cell_angstrom": [[7.595, 0.0, 0.0], [-3.798, 6.578, 0.0], [0.0, 0.0, 27.17]], "elements": ["Si", "Si", "Si", "N", "N", "N", "N", "Si", "Si", "Si", "N", "N", "N", "N", "Si", "Si", "Si", "N", "N", "N", "N", "Si", "Si", "Si", "N", "N", "N", "N", "Si", "Si", "Si", "N", "N", "N", "N", "Si", "Si", "Si", "N", "N", "N", "N", "Re", "Re", "Re", "Re", "Re", "Re", "Re", "Re", "Re", "Re", "Re", "Re", "Re", "Re", "Re", "Re", "Re", "Re", "Re", "Re", "Re", "Re", "Re", "Re", "Re", "Re", "Re", "Re"], "positions_angstrom": [[-2.221, 4.94, 6.086], [-0.219, 2.885, 6.134], [3.218, 6.413, 6.392], [1.299, 0.071, 6.286], [6.45, 1.471, 6.015], [3.501, 4.756, 5.941], [-0.791, 4.268, 5.5], [5.332, 1.457, 7.413], [3.554, 3.791, 7.425], [2.172, 1.129, 7.339], [1.731, 6.329, 7.454], [-2.39, 4.229, 7.655], [1.021, 2.484, 7.339], [3.681, 2.038, 7.194], [-1.591, 5.059, 8.875], [0.212, 2.671, 8.875], [1.379, 5.426, 8.875], [2.391, 0.204, 8.875], [6.223, 1.969, 8.875], [2.779, 4.405, 8.875], [0.0, 4.385, 8.875], [5.402, 1.506, 10.314], [3.622, 3.927, 10.305], [2.443, 1.167, 10.31], [1.397, 6.362, 10.348], [-2.399, 4.641, 10.376], [1.027, 2.176, 10.322], [3.821, 2.204, 10.304], [-1.572, 5.059, 11.832], [0.242, 2.683, 11.816], [1.379, 5.432, 11.824], [2.485, 0.195, 11.726], [6.238, 2.03, 11.72], [2.74, 4.364, 11.72], [0.014, 4.386, 11.944], [5.572, 1.567, 13.231], [3.485, 4.039, 13.231], [2.402, 1.005, 13.233], [1.53, 6.402, 13.257], [-2.482, 4.712, 13.269], [1.007, 2.073, 13.251], [3.824, 2.206, 13.379], [-1.178, 12.031, 15.065], [0.551, 6.966, 15.152], [1.318, 10.156, 15.153], [5.387, 6.128, 15.066], [3.426, 8.188, 15.065], [3.808, 10.975, 15.342], [-1.831, 9.225, 15.155], [-0.499, 10.358, 17.217], [-2.681, 12.237, 17.318], [1.634, 8.433, 17.215], [2.164, 11.3, 17.316], [3.808, 6.588, 17.181], [4.353, 9.383, 17.316], [-1.098, 7.547, 17.216], [-1.072, 11.913, 19.445], [0.555, 7.215, 19.445], [1.098, 10.034, 19.445], [5.438, 6.275, 19.445], [3.268, 8.155, 19.445], [3.81, 10.974, 19.445], [-1.615, 9.094, 19.445], [-0.53, 10.347, 21.67], [-2.7, 12.226, 21.67], [1.64, 8.468, 21.67], [2.183, 11.287, 21.67], [3.81, 6.588, 21.67], [4.353, 9.408, 21.67], [-1.072, 7.528, 21.67]]}, "structure_relaxed_by_DFT": {"cell_angstrom": [[7.595, 0.0, 0.0], [-3.798, 6.578, 0.0], [0.0, 0.0, 27.17]], "elements": ["Si", "Si", "Si", "N", "N", "N", "N", "Si", "Si", "Si", "N", "N", "N", "N", "Si", "Si", "Si", "N", "N", "N", "N", "Si", "Si", "Si", "N", "N", "N", "N", "Si", "Si", "Si", "N", "N", "N", "N", "Si", "Si", "Si", "N", "N", "N", "N", "Re", "Re", "Re", "Re", "Re", "Re", "Re", "Re", "Re", "Re", "Re", "Re", "Re", "Re", "Re", "Re", "Re", "Re", "Re", "Re", "Re", "Re", "Re", "Re", "Re", "Re", "Re", "Re"], "positions_angstrom": [[-2.221, 4.94, 6.086], [-0.219, 2.885, 6.134], [3.218, 6.413, 6.392], [1.299, 0.071, 6.286], [6.45, 1.471, 6.015], [3.501, 4.756, 5.941], [-0.791, 4.268, 5.5], [5.332, 1.457, 7.413], [3.554, 3.791, 7.425], [2.172, 1.129, 7.339], [1.731, 6.329, 7.454], [-2.39, 4.229, 7.655], [1.021, 2.484, 7.339], [3.681, 2.038, 7.194], [-1.591, 5.059, 8.875], [0.212, 2.671, 8.875], [1.379, 5.426, 8.875], [2.391, 0.204, 8.875], [6.223, 1.969, 8.875], [2.779, 4.405, 8.875], [0.0, 4.385, 8.875], [5.402, 1.509, 10.315], [3.62, 3.927, 10.304], [2.443, 1.169, 10.311], [1.39, 6.366, 10.34], [-2.401, 4.636, 10.373], [1.031, 2.179, 10.321], [3.821, 2.204, 10.292], [-1.579, 5.061, 11.834], [0.246, 2.684, 11.818], [1.374, 5.438, 11.824], [2.489, 0.19, 11.724], [6.245, 2.032, 11.717], [2.73, 4.37, 11.716], [0.011, 4.388, 11.952], [5.558, 1.56, 13.218], [3.497, 4.029, 13.214], [2.408, 1.026, 13.22], [1.54, 6.403, 13.249], [-2.493, 4.724, 13.26], [1.007, 2.069, 13.242], [3.827, 2.209, 13.28], [-1.172, 12.039, 15.079], [0.575, 7.034, 15.194], [1.263, 10.148, 15.192], [5.39, 6.131, 15.081], [3.429, 8.192, 15.078], [3.815, 10.982, 15.292], [-1.781, 9.187, 15.194], [-0.516, 10.368, 17.215], [-2.66, 12.223, 17.272], [1.656, 8.458, 17.217], [2.179, 11.323, 17.271], [3.815, 6.594, 17.221], [4.337, 9.39, 17.27], [-1.084, 7.532, 17.217], [-1.072, 11.922, 19.444], [0.556, 7.224, 19.444], [1.098, 10.043, 19.444], [5.438, 6.284, 19.444], [3.268, 8.164, 19.444], [3.81, 10.982, 19.444], [-1.614, 9.103, 19.444], [-0.53, 10.356, 21.67], [-2.7, 12.235, 21.67], [1.64, 8.477, 21.67], [2.183, 11.296, 21.67], [3.811, 6.598, 21.67], [4.353, 9.416, 21.67], [-1.072, 7.537, 21.67]]}, "notes_on_the_results": {"warnings": ["Relaxed from where they part, the two sides would give 3.46 J/m². The work to part is less, since a side lies lower when it's relaxed as it was first made."]}, "run_times": ["search of a film's placings with PET-MAD (70 atoms): 54 s on 16 vCPUs (Intel Xeon).", "r²SCAN+rVV10 relaxation of a slab, 5 runs (28 to 70 atoms): 65 to 300 s each on 16 vCPUs (AMD EPYC, Intel Xeon).", "r²SCAN+rVV10 levels of a slab (70 atoms): 40 s on 16 vCPUs (AMD EPYC)."]}